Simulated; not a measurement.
{"formula": "GeSe2", "space_group": "Fdd2", "property": "point defect", "of": {"defect": "Ge on Se's site", "site_is_one_of": [["Se", "16b", 0.0484, 0.0746, 0.2051], ["Se", "16b", 0.0579, 0.1288, 0.6748], ["Se", "16b", 0.0866, 0.2306, 0.0891]]}, "method": {"name": "r²SCAN+rVV10 supercell at one k-point, searched from several starting structures in PBEsol, corrected for its size, and set against HSE06's band edges", "program": "VASP 6.6.1, with our DFT code for the band edges and the permittivity, and pydefect 0.10.1 for the correction", "known_error": "This sort of defect wasn't checked systematically, but donors' levels deeper than 0.1 eV were 0.4 eV from measured ones on average, and anion vacancies' 0.6 eV; formation energies were 0.5 eV off for Schottky and Frenkel pairs, nearly all in halides, and a like calculation of neutral oxygen vacancies was 0.8 eV off."}, "notes": ["Charges from 0 to −2 were calculated, in a supercell of 54 atoms whose images lie 12.4 Å apart. There, at one mean-value k-point, away from Γ, VASP relaxed six defect structures with PBEsol, and then, with r²SCAN+rVV10, the best at each charge that the defect held. A relaxation stops, often at its first step in the second functional, once it is predicted to gain under 4 meV more in the first or 8 meV in the second, and that gain is counted. One that runs out of steps may have up to 50 meV left. The size correction (after Kumagai and Oba) uses a static permittivity of 6.5 to 9.6 by axis.", "The remaining notes are on the crystal's structure and ground state.", "The gap in r²SCAN+rVV10 is typically 20 to 30% too narrow, by our tests."], "caution": "Some of these results are doubtful; see the notes after them.", "structure": {"cell": {"a": 12.382, "b": 23.671, "c": 7.163}, "sites": [["Ge", "8a", 0, 0, 0], ["Ge", "16b", 0.1235, 0.1383, -0.0163], ["Se", "16b", 0.0484, 0.0746, 0.2051], ["Se", "16b", 0.0579, 0.1288, 0.6748], ["Se", "16b", 0.0866, 0.2306, 0.0891]], "relaxed_in": "r²SCAN+rVV10", "starting_structure": "a calculated one from the Materials Project"}, "values": {"stable_charges": null, "transition_levels": null, "formation_energy_with_fermi_level_at_valence_band_top_eV": null, "formation_energy_with_fermi_level_in_mid_gap_eV": null}, "ground_state": {"method": "r²SCAN+rVV10", "program": "our DFT code", "energy_above_hull_meV_per_atom": 11, "magnetic_order": "none"}, "notes_on_the_results": {"notes": ["The band edges are HSE06's, by our DFT code, 2.5 eV apart. Aligned by the mean electrostatic potential, HSE06's valence-band top lies 0.34 eV below r²SCAN+rVV10's, and its conduction-band bottom 0.31 eV above r²SCAN+rVV10's, whose gap is 1.83 eV with the supercell's settings. Unless it is said below, a deep level stays put while those edges move, so its depth changes by that edge's shift.", "The defect's levels aren't settled, since at a charge of 0 and −2 the whole cell rearranged. Started from the same rearrangement, the perfect supercell gains nothing that matters in PBEsol, so the rearrangement is the defect's own, and reaches too far for this cell.", "These further numbers aren't settled. States at a charge of 0 and −2 aren't counted, since the whole cell rearranged. If they are counted, then by r²SCAN+rVV10's own states, at 0 and −2, (0/−2) lies 0.75 eV below the conduction-band bottom. The formation energy in mid-gap is then 1.52 eV, under the conditions of growth that favour the defect most.", "The remaining notes are on the crystal's structure and ground state.", "The crystal lies 11 meV per atom above another structure of this formula, one from the Materials Project in space group I-42d."]}, "run_times": {"this_property": ["Our DFT code, r²SCAN single point, 2 runs (18 atoms): 23 s (21 k-points) and 60 s (81 k-points) on 4 vCPUs (Intel Xeon 6975P-C).", "Our DFT code, r²SCAN single point with band energies, 5 runs (18 atoms): from 23 s (21 k-points, bands at 10 k-points) to 1.7 min (63 k-points, bands at 4 k-points) on 4 vCPUs, summing to 4.9 min.", "Our DFT code, HSE06 single point with band energies (18 atoms, 21 k-points, bands at 3 k-points): 3.7 min on 16 vCPUs (AMD EPYC).", "Our DFT code, r²SCAN DFPT Γ-point phonons, permittivity and Born charges with their ground state (18 atoms, 32 k-points, further k-points of its own for the field's response): 9.2 min on 4 vCPUs (AMD EPYC).", "pydefect, finite-size charge corrections, 4 runs: 2 s each on 4 vCPUs, summing to 8 s.", "Its runs, timed or not, include those on the perfect crystal, and any on an element, but not those behind its hull of competing phases."]}}